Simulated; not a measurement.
{"formula": "S", "space_group": "P2/c", "property": "refractive index and optical absorption", "method": {"name": "r²SCAN+rVV10 by independent particles, moved to HSE06's gap, without excitons, local fields, phonons or spin–orbit coupling", "program": "dft", "known_error": "In our tests on three crystals of molecules or rare-gas atoms the refractive index was 6 to 9% too high, partly because their relaxed cells are denser than the measured ones."}, "notes": ["Local fields, which are strong in a molecule or a molecular ion, would lower the index most along its bonds, and can halve the birefringence.", "The onsets rest on HSE06's gap, which is too narrow in such crystals, and leave out excitons, which lower a real edge and so take back much of that error, or reverse it. In our two tests, that gap lay 0.3 and 0.4 eV above the measured edge of absorption.", "Coordinates of k are in the reciprocal axes of the conventional cell.", "The remaining notes are on the crystal's structure and ground state.", "In a crystal of molecules, the gap in r²SCAN+rVV10 was typically 35 to 45% narrower than by G₀W₀ in our tests."], "values": {"refractive_index_at_long_wavelengths": 2.25, "electronic_permittivity": 5.04, "refractive_index_at_589_nm": 2.36, "refractive_index_at_589_nm_by_polarisation": {"along c": 2.12, "perpendicular to the bc plane": 2.41, "along b": 2.53}, "birefringence_at_long_wavelengths": 0.35, "birefringence_at_589_nm": 0.411, "abbe_number": 15, "onset_of_direct_absorption_at_1_per_μm_eV": 3.49, "onset_above_band_gap_eV": 0.38, "onset_of_direct_absorption_at_10_per_μm_eV": 3.83, "direct_absorption_at_589_nm_per_μm": 0, "efficiency_of_an_ideal_solar_cell_0.5_μm_thick_by_direct_absorption_percent": 1.5}, "measured": ["Measured on S (Fddd): refractive index 2.038 (native sulphur).", "Measured on S (orthorhombic, Fddd): refractive index 2.04 (at 589 nm, single value).", "Measured on S (orthorhombic, Fddd): refractive index 2.04 (at 589 nm, anisotropic crystal).", "Measured on S (α, orthorhombic, Fddd): refractive index 2.0377 (at 589 nm, orthorhombic).", "Measured on S (sulphur, Fddd): size of the birefringence 0.287 (at 589 nm, gamma minus alpha).", "Measured on S (rhombic, Fddd): size of the birefringence 0.29 (at 589 nm)."], "structure": {"cell": {"a": 8.134, "b": 13.101, "c": 9.065, "beta": 122.42}, "sites": [["S", "4g", 0.0807, 0.2061, 0.3844], ["S", "4g", 0.1501, 0.1266, 0.8228], ["S", "4g", 0.1844, 0.4205, 0.6631], ["S", "4g", 0.247, 0.0293, 0.0315], ["S", "4g", 0.2545, 0.443, 0.2941], ["S", "4g", 0.3129, 0.1086, 0.4677], ["S", "4g", 0.3497, 0.3445, 0.1784], ["S", "4g", 0.4146, 0.3215, 0.8016]], "relaxed_in": "r²SCAN+rVV10", "starting_structure": "a measured one from the Crystallography Open Database"}, "ground_state": {"method": "r²SCAN+rVV10", "program": "dft", "energy_above_hull_meV_per_atom": 4, "magnetic_order": "none"}, "notes_on_the_results": {"notes": ["Every transition is moved up by 0.79 eV, which makes the least direct gap 3.13 eV, as in HSE06. The band gap in HSE06 is 3.11 eV, and without phonons nothing is absorbed between the two.", "The transition across r²SCAN+rVV10's least direct gap, at the zone-boundary point k = (0.5, 0.5, 0), is forbidden or nearly so: its Kane energy 2|p|²/m is under 0.01 eV. The first transition at that point whose mean Kane energy is 1 eV or more lies 0.60 eV higher.", "Direct absorption that is under 1 per μm, but can still matter in a thick piece, begins at the least direct gap of 3.13 eV.", "Some polarisation reaches 1 per μm at 3.43 eV, and at 3.53 eV all of them do, a spread of 0.10 eV. The first polarisation lies at 21° from a and the last nearly perpendicular to the ab plane, 73° apart.", "Up to 10 eV, the mean ε₂, smoothed by 0.1 eV, has peaks of 5.6 at 4.5 eV and 9.3 at 6.1 eV.", "Sunlight (AM1.5G) offers 1.3 mA/cm² above the band gap of 3.11 eV, of which a film 500 nm thick on a mirror, with no reflection at its front, absorbs 0.6. With only the radiative loss of a perfect absorber with that gap, a film's efficiency would be 1.5%.", "The remaining notes are on the crystal's structure and ground state.", "r²SCAN+rVV10 puts another form of this element lower, and its energy above the hull is measured from that."]}, "run_times": {"this_property": ["HSE06 single point with band energies (32 atoms, 12 k-points, bands at 10 k-points): 37 s on 32 vCPUs (AMD EPYC).", "r²SCAN+rVV10 single point with independent-particle optics (32 atoms, 24 k-points, 243 bands, k·p interpolation between the k-points): 31 s on 16 vCPUs (AMD EPYC).", "r²SCAN+rVV10 single point with independent-particle optics (32 atoms, 24 k-points, 1 k-point for the optics, 56 empty bands): 32 s on 16 vCPUs (Intel Xeon).", "Together these used 37 vCPU-minutes."]}}